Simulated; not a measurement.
{"material": "amorphous Al₀.₈P₀.₂O₁.₇ on Ge₇Sn", "family": "amorphous insulators on silicon, germanium and other cubic channels", "design": {"channel": "Ge7Sn", "host": "Al", "guest": "P", "share": 0.2, "nitrogen": 0}, "what": "one periodic stack of amorphous Al₀.₈P₀.₂O₁.₇ and Ge₇Sn(001), with two interfaces", "formula": "Al45Sn12Ge76O111P11", "method": "A stack is periodic, with two abrupt interfaces on Ge₇Sn(001), and has no native oxide, interlayer, hydrogen or fixed charge. The insulator has just enough extra anions to take the electrons of the faces' cut bonds. The channel is an unstrained, ordered cell of eight atoms, and not a random alloy. The insulator was melted and quenched between the faces by the learned potential PET-MAD, with every mass set to 25 u, under restraints that keep the channel whole, its back bonds free of anions, the anions apart and the film unpolarised. Then r²SCAN relaxed it for up to about eight steps at one k-point, with the channel's inner planes held, and lined up the two sides by the potentials at their atoms. The insulator's edges are medians over 6 cells of the glass alone, which PET-MAD quenched and r²SCAN relaxed. They are from PBE0 with 1/ε∞ of exact exchange, in one snapshot of PET-MAD's zero-point and 300 K vibrations. The channel's edges are HSE06's at r²SCAN's lattice, with the valence edge raised as spin–orbit coupling raises r²SCAN's. The code is our DFT code, but for the channel's lattice and spin–orbit shift and the glass's ε∞, which are VASP's.", "check_against_measurements": {"summary": "This method failed its check, against internal photoemission from one group on 12 channels and photoemission from seven groups on silicon. Between channels, a change in the insulator's conduction edge over the channel's valence edge was 0.68 eV off (root mean square), where 0.5 was allowed and predicting no change gives 0.70. A change of insulator was 0.69 eV off for electrons, against 0.64, and 0.87 for holes, against 0.92. Without silica, both were about twice as far off as predicting no change. Against internal photoemission, the conduction edges of insulators other than silica lay 0.5 eV too low on silicon, on average, and 0.5 eV too high on germanium. Barriers for holes were 0.7 eV too high on average, and Al₂O₃'s and HfO₂'s on silicon 0.9 to 2.3 eV too high. Nine of the alloy channels weren't compared, SiGe among them. The channel's gap, which the barrier for electrons subtracts, is unchecked, as are the density, the permittivity and the bonds.", "properties": {}}, "caveats": ["The potential feels no long-range field, and it sets where the ions near the interface end up, and so the interface's dipole. Melting eight pairs again in r²SCAN moved their mean barriers by up to 0.7 eV, and the standard errors leave that out.", "A stack has a gap if r²SCAN gives it over 0.3 eV at its one k-point. The others are averaged in, and the mean is unsound if they are the majority.", "By our own rule, a cell is partly crystallised if its cations' strongest Bragg peak is over half a perfect crystal's. Glassy ones have 0.15 to 0.4 of it, and some lie between.", "The hybrid's gaps of these glasses can miss those of real films by about 2 eV either way. Silica's is 9.9 eV against a measured 8.9 (Afanas'ev and Stesmans, 2000)."], "caution": "Some of these results are doubtful; see the notes after them.", "against_photoemission": "This very pair wasn't compared. In the check's Al₂O₃ on Ge₇Sn, the insulator's conduction edge over the channel's valence edge is within 0.1 eV of one group's measured value, and the barrier for holes is 0.97 eV above what follows from that group's gap of the insulator. This design may miss by another amount.", "this_stack": {"electron_barrier_ev": 3.64, "hole_barrier_ev": 4.458, "r2scan_gap_at_one_k_point_ev": 0.455}, "mean_of_all_stacks": {"electron_barrier_ev": 3.689, "hole_barrier_ev": 4.407, "percent_with_a_gap": 80.0}, "partly_crystallised": false, "strongest_bragg_peak_of_the_cations": 0.218, "mean_atom_of_the_channel_faces": {"bonds_to_insulator_anions": 1.938, "bonds_to_insulator_cations": 0.0, "bonds_along_the_face": 0.0, "share_with_under_four_bonds": 0.062}, "largest_force_left_ev_angstrom": 0.149, "quench_ps": 14.1, "structure_from_learned_potential": {"lattice_angstrom": [[11.592, 0.0, 0.0], [0.0, 11.592, 0.0], [0.0, 0.0, 32.497]], "sites_fractional": [["Ge", 0.0374, 0.0383, 0.4492], ["Ge", 0.2495, 0.2474, 0.4328], ["Ge", 0.0157, 0.454, 0.4507], ["Ge", 0.2429, 0.7553, 0.4619], ["Ge", 0.5438, 0.0059, 0.4558], ["Ge", 0.7023, 0.2527, 0.4436], ["Ge", 0.4548, 0.4315, 0.4716], ["Ge", 0.7259, 0.725, 0.4497], ["Ge", 0.1324, 0.3802, 0.3932], ["Sn", 0.39, 0.0975, 0.4033], ["Ge", 0.1273, 0.8699, 0.408], ["Sn", 0.3819, 0.6062, 0.4141], ["Ge", 0.5886, 0.3845, 0.3997], ["Sn", 0.8708, 0.1398, 0.4059], ["Ge", 0.6309, 0.8707, 0.4037], ["Sn", 0.8734, 0.5961, 0.4082], ["Ge", 0.0023, 0.254, 0.3554], ["Ge", 0.2419, 0.9881, 0.3578], ["Ge", 0.9964, 0.7468, 0.362], ["Ge", 0.2565, 0.5078, 0.3556], ["Ge", 0.4961, 0.2449, 0.3553], ["Ge", 0.7509, 0.9974, 0.3586], ["Ge", 0.4974, 0.7494, 0.3614], ["Ge", 0.737, 0.489, 0.3575], ["Ge", 0.125, 0.125, 0.3136], ["Ge", 0.375, 0.375, 0.3136], ["Ge", 0.125, 0.625, 0.3136], ["Ge", 0.375, 0.875, 0.3136], ["Ge", 0.625, 0.125, 0.3136], ["Ge", 0.875, 0.375, 0.3136], ["Ge", 0.625, 0.625, 0.3136], ["Ge", 0.875, 0.875, 0.3136], ["Ge", 0.0041, 0.9959, 0.2705], ["Ge", 0.2459, 0.2541, 0.2705], ["Ge", 0.0041, 0.4959, 0.2705], ["Ge", 0.2459, 0.7541, 0.2705], ["Ge", 0.5041, 0.9959, 0.2705], ["Ge", 0.7459, 0.2541, 0.2705], ["Ge", 0.5041, 0.4959, 0.2705], ["Ge", 0.7459, 0.7541, 0.2705], ["Ge", 0.125, 0.375, 0.2244], ["Sn", 0.375, 0.125, 0.2244], ["Ge", 0.125, 0.875, 0.2244], ["Sn", 0.375, 0.625, 0.2244], ["Ge", 0.625, 0.375, 0.2244], ["Sn", 0.875, 0.125, 0.2244], ["Ge", 0.625, 0.875, 0.2244], ["Sn", 0.875, 0.625, 0.2244], ["Ge", 0.0041, 0.2541, 0.1784], ["Ge", 0.2459, 0.9959, 0.1784], ["Ge", 0.0041, 0.7541, 0.1784], ["Ge", 0.2459, 0.4959, 0.1784], ["Ge", 0.5041, 0.2541, 0.1784], ["Ge", 0.7459, 0.9959, 0.1784], ["Ge", 0.5041, 0.7541, 0.1784], ["Ge", 0.7459, 0.4959, 0.1784], ["Ge", 0.125, 0.125, 0.1352], ["Ge", 0.375, 0.375, 0.1352], ["Ge", 0.125, 0.625, 0.1352], ["Ge", 0.375, 0.875, 0.1352], ["Ge", 0.625, 0.125, 0.1352], ["Ge", 0.875, 0.375, 0.1352], ["Ge", 0.625, 0.625, 0.1352], ["Ge", 0.875, 0.875, 0.1352], ["Ge", 0.0052, 0.0003, 0.0941], ["Ge", 0.2523, 0.2507, 0.0904], ["Ge", 0.0083, 0.4901, 0.0932], ["Ge", 0.2489, 0.7557, 0.0898], ["Ge", 0.5034, 0.004, 0.0894], ["Ge", 0.743, 0.2643, 0.0928], ["Ge", 0.4935, 0.5127, 0.0917], ["Ge", 0.7519, 0.7518, 0.0888], ["Ge", 0.1259, 0.3702, 0.0475], ["Sn", 0.3971, 0.1508, 0.0392], ["Ge", 0.1384, 0.8991, 0.0478], ["Sn", 0.3755, 0.6373, 0.0379], ["Ge", 0.637, 0.4125, 0.0512], ["Sn", 0.88, 0.1346, 0.0498], ["Ge", 0.6346, 0.8893, 0.0443], ["Sn", 0.9054, 0.6307, 0.0449], ["Ge", 0.0163, 0.241, 0.9983], ["Ge", 0.2609, 0.0126, 0.9966], ["Ge", 0.0158, 0.7901, 0.0016], ["Ge", 0.2307, 0.4937, 0.0007], ["Ge", 0.5596, 0.2812, 0.002], ["Ge", 0.788, 0.9884, 0.9995], ["Ge", 0.493, 0.8037, 0.997], ["Ge", 0.752, 0.5335, 0.9973], ["Al", 0.4065, 0.702, 0.7918], ["O", 0.5257, 0.55, 0.7006], ["Al", 0.5576, 0.4552, 0.8049], ["O", 0.1117, 0.0272, 0.7314], ["Al", 0.2367, 0.3482, 0.7107], ["O", 0.595, 0.5159, 0.5538], ["O", 0.3349, 0.8559, 0.5638], ["P", 0.2431, 0.2209, 0.57], ["O", 0.1136, 0.1383, 0.9759], ["O", 0.6202, 0.6659, 0.4821], ["O", 0.1811, 0.2325, 0.529], ["O", 0.809, 0.4543, 0.8721], ["Al", 0.8898, 0.3061, 0.7575], ["Al", 0.6267, 0.3195, 0.746], ["O", 0.4904, 0.9483, 0.6131], ["O", 0.3491, 0.9312, 0.7117], ["O", 0.5992, 0.3844, 0.6167], ["Al", 0.5703, 0.6599, 0.6686], ["Al", 0.8148, 0.3458, 0.5301], ["Al", 0.397, 0.0611, 0.614], ["Al", 0.0547, 0.7083, 0.6944], ["O", 0.3818, 0.7001, 0.7381], ["O", 0.504, 0.1773, 0.6289], ["Al", 0.4494, 0.0899, 0.8388], ["Al", 0.8899, 0.4877, 0.9163], ["Al", 0.8224, 0.9263, 0.8286], ["O", 0.9778, 0.317, 0.4696], ["O", 0.512, 0.7489, 0.5558], ["Al", 0.4754, 0.6991, 0.9113], ["O", 0.7462, 0.7252, 0.5529], ["O", 0.4048, 0.0674, 0.7857], ["Al", 0.0694, 0.6346, 0.9313], ["Al", 0.3797, 0.2195, 0.7719], ["O", 0.8882, 0.3128, 0.6997], ["Al", 0.7289, 0.1318, 0.8266], ["O", 0.2426, 0.0057, 0.9399], ["O", 0.2327, 0.2399, 0.7533], ["O", 0.6947, 0.2139, 0.9909], ["Al", 0.8807, 0.2176, 0.5957], ["P", 0.9949, 0.5656, 0.7783], ["O", 0.5811, 0.7056, 0.8726], ["Al", 0.2389, 0.7614, 0.8665], ["O", 0.0968, 0.3701, 0.6883], ["O", 0.8366, 0.0605, 0.7067], ["O", 0.3379, 0.1276, 0.5689], ["O", 0.0752, 0.7792, 0.9527], ["O", 0.6777, 0.4454, 0.7697], ["O", 0.9399, 0.2614, 0.5452], ["P", 0.6281, 0.7319, 0.8302], ["O", 0.8673, 0.8488, 0.9876], ["Al", 0.9774, 0.9982, 0.5528], ["O", 0.816, 0.0629, 0.952], ["Al", 0.3721, 0.9303, 0.9218], ["Al", 0.4454, 0.8127, 0.6019], ["P", 0.2899, 0.2909, 0.869], ["O", 0.2282, 0.3978, 0.8528], ["Al", 0.3238, 0.4222, 0.6227], ["Al", 0.6441, 0.2405, 0.6106], ["O", 0.5321, 0.7828, 0.8032], ["O", 0.865, 0.9021, 0.5497], ["Al", 0.0422, 0.2242, 0.507], ["O", 0.6892, 0.7565, 0.6783], ["O", 0.1228, 0.0689, 0.8202], ["O", 0.7834, 0.2775, 0.8292], ["P", 0.7892, 0.7475, 0.7092], ["O", 0.0003, 0.0657, 0.504], ["O", 0.3882, 0.916, 0.98], ["Al", 0.7357, 0.9854, 0.7401], ["O", 0.2988, 0.3373, 0.58], ["O", 0.8226, 0.8035, 0.4849], ["P", 0.8474, 0.7824, 0.5318], ["Al", 0.763, 0.2018, 0.6932], ["O", 0.1822, 0.7107, 0.5962], ["O", 0.9372, 0.267, 0.9529], ["O", 0.139, 0.1575, 0.4578], ["Al", 0.9825, 0.5587, 0.5356], ["O", 0.7979, 0.4327, 0.9574], ["O", 0.0598, 0.9607, 0.6608], ["O", 0.2023, 0.2128, 0.8912], ["O", 0.9949, 0.2135, 0.7698], ["O", 0.0499, 0.6169, 0.7398], ["O", 0.8543, 0.4876, 0.5349], ["O", 0.7231, 0.2726, 0.9019], ["O", 0.6216, 0.6011, 0.6222], ["Al", 0.1258, 0.5077, 0.8611], ["Al", 0.1888, 0.8198, 0.5582], ["O", 0.1651, 0.7782, 0.5072], ["P", 0.0746, 0.9774, 0.8489], ["O", 0.9571, 0.3271, 0.6274], ["O", 0.9119, 0.7688, 0.6926], ["O", 0.1092, 0.9435, 0.5726], ["Al", 0.4133, 0.5472, 0.7349], ["O", 0.7533, 0.236, 0.7501], ["Al", 0.4373, 0.8506, 0.522], ["O", 0.4213, 0.1696, 0.7185], ["O", 0.4528, 0.5539, 0.7897], ["O", 0.4968, 0.326, 0.7751], ["O", 0.7309, 0.8112, 0.8307], ["Al", 0.4523, 0.0253, 0.735], ["O", 0.5411, 0.3657, 0.9588], ["O", 0.7107, 0.6596, 0.9701], ["Al", 0.1208, 0.1389, 0.7696], ["O", 0.6685, 0.6149, 0.8122], ["O", 0.188, 0.7925, 0.6926], ["O", 0.1193, 0.5652, 0.9758], ["O", 0.4314, 0.5645, 0.9224], ["O", 0.2918, 0.4678, 0.7322], ["O", 0.7788, 0.6261, 0.7272], ["O", 0.6098, 0.3981, 0.8517], ["O", 0.9002, 0.6413, 0.797], ["Al", 0.3439, 0.7833, 0.6963], ["O", 0.7642, 0.1902, 0.6395], ["O", 0.067, 0.534, 0.5798], ["O", 0.5966, 0.0096, 0.7269], ["O", 0.1568, 0.1887, 0.6035], ["O", 0.7421, 0.2593, 0.5695], ["Al", 0.6212, 0.6578, 0.5359], ["O", 0.9579, 0.0844, 0.5963], ["O", 0.0696, 0.5335, 0.4916], ["O", 0.0452, 0.6311, 0.6487], ["O", 0.4386, 0.7444, 0.6535], ["O", 0.956, 0.7109, 0.5377], ["O", 0.0333, 0.4763, 0.9017], ["Al", 0.11, 0.0449, 0.6174], ["Al", 0.7742, 0.564, 0.7759], ["P", 0.9972, 0.3008, 0.6704], ["O", 0.2206, 0.5248, 0.6335], ["O", 0.8334, 0.851, 0.9067], ["O", 0.7726, 0.8389, 0.7429], ["O", 0.4195, 0.0152, 0.8826], ["Al", 0.1415, 0.1108, 0.9235], ["Al", 0.4721, 0.2468, 0.6761], ["O", 0.7316, 0.3337, 0.4861], ["P", 0.5639, 0.5008, 0.5994], ["O", 0.4338, 0.5128, 0.606], ["O", 0.2886, 0.7259, 0.8198], ["Al", 0.9866, 0.0447, 0.6973], ["O", 0.1675, 0.8968, 0.8639], ["O", 0.5281, 0.9613, 0.5063], ["O", 0.9736, 0.9112, 0.8306], ["O", 0.3014, 0.3971, 0.9688], ["O", 0.3905, 0.3231, 0.8959], ["O", 0.031, 0.1739, 0.6738], ["Al", 0.1998, 0.9551, 0.6892], ["O", 0.9107, 0.6332, 0.9311], ["O", 0.9112, 0.4578, 0.7673], ["O", 0.5854, 0.1395, 0.8318], ["O", 0.3759, 0.8213, 0.4742], ["O", 0.154, 0.646, 0.8846], ["P", 0.1276, 0.6001, 0.6136], ["O", 0.6301, 0.1292, 0.4635], ["O", 0.0831, 0.5263, 0.8094], ["O", 0.2617, 0.0222, 0.6423], ["O", 0.5383, 0.7975, 0.9459], ["P", 0.7288, 0.3514, 0.8641], ["Al", 0.8155, 0.748, 0.9443], ["Al", 0.8653, 0.9945, 0.9084], ["O", 0.0277, 0.0374, 0.8919], ["O", 0.6151, 0.2792, 0.6942], ["Al", 0.4187, 0.4235, 0.936], ["O", 0.3441, 0.2214, 0.8322], ["O", 0.3498, 0.7891, 0.9023], ["O", 0.3326, 0.337, 0.4669], ["Al", 0.784, 0.2689, 0.9519], ["O", 0.8014, 0.044, 0.8638], ["O", 0.3434, 0.3319, 0.6674], ["O", 0.7765, 0.0244, 0.7902]]}, "structure_after_r2scan": {"lattice_angstrom": [[11.592, 0.0, 0.0], [0.0, 11.592, 0.0], [0.0, 0.0, 32.497]], "sites_fractional": [["Ge", 0.0339, 0.0327, 0.4499], ["Ge", 0.2454, 0.2402, 0.4338], ["Ge", 0.0127, 0.4461, 0.4508], ["Ge", 0.2331, 0.7473, 0.4627], ["Ge", 0.5371, 0.9977, 0.4539], ["Ge", 0.6978, 0.2452, 0.445], ["Ge", 0.4472, 0.4216, 0.474], ["Ge", 0.723, 0.7166, 0.4505], ["Ge", 0.1331, 0.3767, 0.3944], ["Sn", 0.3863, 0.0959, 0.4031], ["Ge", 0.1232, 0.8653, 0.4055], ["Sn", 0.3891, 0.5979, 0.4122], ["Ge", 0.5882, 0.3837, 0.4], ["Sn", 0.8682, 0.1359, 0.4054], ["Ge", 0.6317, 0.864, 0.4044], ["Sn", 0.8703, 0.5892, 0.4096], ["Ge", 0.0014, 0.2526, 0.3558], ["Ge", 0.2412, 0.9864, 0.3571], ["Ge", 0.9921, 0.7411, 0.3615], ["Ge", 0.2556, 0.505, 0.3555], ["Ge", 0.4953, 0.2441, 0.3555], ["Ge", 0.7485, 0.9942, 0.3587], ["Ge", 0.4978, 0.7475, 0.3606], ["Ge", 0.7363, 0.4867, 0.3569], ["Ge", 0.125, 0.125, 0.3136], ["Ge", 0.375, 0.375, 0.3136], ["Ge", 0.125, 0.625, 0.3136], ["Ge", 0.375, 0.875, 0.3136], ["Ge", 0.625, 0.125, 0.3136], ["Ge", 0.875, 0.375, 0.3136], ["Ge", 0.625, 0.625, 0.3136], ["Ge", 0.875, 0.875, 0.3136], ["Ge", 0.0041, 0.9959, 0.2705], ["Ge", 0.2459, 0.2541, 0.2705], ["Ge", 0.0041, 0.4959, 0.2705], ["Ge", 0.2459, 0.7541, 0.2705], ["Ge", 0.5041, 0.9959, 0.2705], ["Ge", 0.7459, 0.2541, 0.2705], ["Ge", 0.5041, 0.4959, 0.2705], ["Ge", 0.7459, 0.7541, 0.2705], ["Ge", 0.125, 0.375, 0.2244], ["Sn", 0.375, 0.125, 0.2244], ["Ge", 0.125, 0.875, 0.2244], ["Sn", 0.375, 0.625, 0.2244], ["Ge", 0.625, 0.375, 0.2244], ["Sn", 0.875, 0.125, 0.2244], ["Ge", 0.625, 0.875, 0.2244], ["Sn", 0.875, 0.625, 0.2244], ["Ge", 0.0041, 0.2541, 0.1784], ["Ge", 0.2459, 0.9959, 0.1784], ["Ge", 0.0041, 0.7541, 0.1784], ["Ge", 0.2459, 0.4959, 0.1784], ["Ge", 0.5041, 0.2541, 0.1784], ["Ge", 0.7459, 0.9959, 0.1784], ["Ge", 0.5041, 0.7541, 0.1784], ["Ge", 0.7459, 0.4959, 0.1784], ["Ge", 0.125, 0.125, 0.1352], ["Ge", 0.375, 0.375, 0.1352], ["Ge", 0.125, 0.625, 0.1352], ["Ge", 0.375, 0.875, 0.1352], ["Ge", 0.625, 0.125, 0.1352], ["Ge", 0.875, 0.375, 0.1352], ["Ge", 0.625, 0.625, 0.1352], ["Ge", 0.875, 0.875, 0.1352], ["Ge", 0.0044, 0.001, 0.0943], ["Ge", 0.2515, 0.2493, 0.0907], ["Ge", 0.0069, 0.4892, 0.0933], ["Ge", 0.2485, 0.7553, 0.0898], ["Ge", 0.5041, 0.002, 0.0886], ["Ge", 0.742, 0.2654, 0.0926], ["Ge", 0.4918, 0.5135, 0.0916], ["Ge", 0.7515, 0.7502, 0.0894], ["Ge", 0.1203, 0.3641, 0.0482], ["Sn", 0.3953, 0.1498, 0.038], ["Ge", 0.1351, 0.8961, 0.0478], ["Sn", 0.3677, 0.6319, 0.0362], ["Ge", 0.6342, 0.4141, 0.0505], ["Sn", 0.8753, 0.1307, 0.0498], ["Ge", 0.6323, 0.8804, 0.0433], ["Sn", 0.8991, 0.6262, 0.0445], ["Ge", 0.0097, 0.2337, 0.9984], ["Ge", 0.2618, 0.0055, 0.9974], ["Ge", 0.0172, 0.7798, 0.0027], ["Ge", 0.2268, 0.481, 0.0008], ["Ge", 0.5592, 0.2806, 0.0023], ["Ge", 0.7907, 0.9751, 0.0017], ["Ge", 0.4919, 0.7938, 0.9957], ["Ge", 0.7478, 0.5397, 0.9943], ["Al", 0.395, 0.6899, 0.7906], ["O", 0.5126, 0.5361, 0.7003], ["Al", 0.5482, 0.4443, 0.8035], ["O", 0.1019, 0.0136, 0.7322], ["Al", 0.2241, 0.3334, 0.7114], ["O", 0.5882, 0.5052, 0.5549], ["O", 0.3296, 0.8412, 0.5632], ["P", 0.2313, 0.2119, 0.5717], ["O", 0.1092, 0.1342, 0.9759], ["O", 0.6181, 0.6561, 0.483], ["O", 0.1695, 0.2242, 0.5307], ["O", 0.7971, 0.4523, 0.8683], ["Al", 0.8753, 0.2895, 0.7599], ["Al", 0.6157, 0.3017, 0.7466], ["O", 0.4792, 0.9391, 0.6141], ["O", 0.3399, 0.9174, 0.7122], ["O", 0.5914, 0.3734, 0.6181], ["Al", 0.5591, 0.647, 0.6692], ["Al", 0.8041, 0.3364, 0.5323], ["Al", 0.3855, 0.0511, 0.615], ["Al", 0.0428, 0.6974, 0.6938], ["O", 0.3684, 0.6853, 0.7372], ["O", 0.4928, 0.1668, 0.6295], ["Al", 0.4443, 0.0773, 0.8396], ["Al", 0.8821, 0.4877, 0.9116], ["Al", 0.8091, 0.9089, 0.8394], ["O", 0.9719, 0.3099, 0.47], ["O", 0.5113, 0.7407, 0.5569], ["Al", 0.4604, 0.6872, 0.9108], ["O", 0.7435, 0.7138, 0.5537], ["O", 0.398, 0.0541, 0.7867], ["Al", 0.0694, 0.6229, 0.9308], ["Al", 0.3695, 0.2053, 0.7726], ["O", 0.8744, 0.2938, 0.7017], ["Al", 0.7225, 0.1197, 0.8267], ["O", 0.2423, 0.9978, 0.9408], ["O", 0.2223, 0.2255, 0.754], ["O", 0.6951, 0.2158, 0.9911], ["Al", 0.8694, 0.2047, 0.5968], ["P", 0.9851, 0.5515, 0.777], ["O", 0.5551, 0.6811, 0.8688], ["Al", 0.2291, 0.7515, 0.866], ["O", 0.0835, 0.3527, 0.6895], ["O", 0.8263, 0.0405, 0.7098], ["O", 0.325, 0.1177, 0.5702], ["O", 0.0828, 0.7619, 0.955], ["O", 0.6688, 0.429, 0.7687], ["O", 0.9283, 0.2502, 0.5461], ["P", 0.6131, 0.7154, 0.8288], ["O", 0.8738, 0.8421, 0.9837], ["Al", 0.9722, 0.9892, 0.5532], ["O", 0.8079, 0.0486, 0.9547], ["Al", 0.3724, 0.9154, 0.9233], ["Al", 0.4395, 0.8029, 0.6021], ["P", 0.2843, 0.2813, 0.8689], ["O", 0.2231, 0.3867, 0.8513], ["Al", 0.3142, 0.4126, 0.6241], ["Al", 0.6344, 0.2286, 0.6129], ["O", 0.523, 0.7694, 0.8001], ["O", 0.8628, 0.8901, 0.5508], ["Al", 0.032, 0.2174, 0.5079], ["O", 0.6777, 0.7434, 0.6788], ["O", 0.1174, 0.057, 0.8208], ["O", 0.7766, 0.2685, 0.8281], ["P", 0.7778, 0.7322, 0.7096], ["O", 0.9935, 0.0575, 0.5043], ["O", 0.3859, 0.9079, 0.9816], ["Al", 0.7265, 0.966, 0.7447], ["O", 0.2875, 0.328, 0.5814], ["O", 0.8197, 0.7938, 0.4859], ["P", 0.8445, 0.771, 0.5326], ["Al", 0.7504, 0.179, 0.695], ["O", 0.1716, 0.7, 0.5949], ["O", 0.9278, 0.2614, 0.9538], ["O", 0.1336, 0.151, 0.4584], ["Al", 0.976, 0.5462, 0.5361], ["O", 0.7938, 0.4378, 0.9544], ["O", 0.0501, 0.947, 0.6615], ["O", 0.1971, 0.2039, 0.8913], ["O", 0.9837, 0.1994, 0.7712], ["O", 0.0378, 0.6026, 0.7381], ["O", 0.8466, 0.4776, 0.5356], ["O", 0.721, 0.2712, 0.9014], ["O", 0.6136, 0.589, 0.6233], ["Al", 0.1182, 0.4948, 0.859], ["Al", 0.1817, 0.8129, 0.5586], ["O", 0.1548, 0.7857, 0.5064], ["P", 0.0656, 0.9681, 0.8497], ["O", 0.9429, 0.3134, 0.6293], ["O", 0.8999, 0.7578, 0.693], ["O", 0.104, 0.9369, 0.5737], ["Al", 0.4, 0.5326, 0.7345], ["O", 0.74, 0.2151, 0.7519], ["Al", 0.4334, 0.8352, 0.5218], ["O", 0.41, 0.1544, 0.719], ["O", 0.4411, 0.5415, 0.7891], ["O", 0.4849, 0.3138, 0.7746], ["O", 0.7137, 0.795, 0.8348], ["Al", 0.444, 0.011, 0.7359], ["O", 0.5422, 0.3581, 0.9571], ["O", 0.7107, 0.6641, 0.965], ["Al", 0.1098, 0.1255, 0.7704], ["O", 0.6578, 0.6011, 0.8099], ["O", 0.1774, 0.78, 0.6924], ["O", 0.1153, 0.5366, 0.9711], ["O", 0.4183, 0.5551, 0.926], ["O", 0.2788, 0.4532, 0.7326], ["O", 0.7701, 0.6083, 0.7255], ["O", 0.6004, 0.3864, 0.8502], ["O", 0.8906, 0.627, 0.7959], ["Al", 0.3329, 0.7705, 0.6958], ["O", 0.7531, 0.1718, 0.641], ["O", 0.0607, 0.5196, 0.5801], ["O", 0.5896, 0.9972, 0.7291], ["O", 0.1455, 0.1802, 0.6055], ["O", 0.7321, 0.2499, 0.5718], ["Al", 0.6183, 0.6468, 0.5369], ["O", 0.9489, 0.0733, 0.5969], ["O", 0.0648, 0.5247, 0.4924], ["O", 0.0343, 0.6225, 0.6476], ["O", 0.4292, 0.7327, 0.6533], ["O", 0.9526, 0.6987, 0.538], ["O", 0.0218, 0.4601, 0.8973], ["Al", 0.0994, 0.0357, 0.6191], ["Al", 0.7653, 0.5484, 0.7747], ["P", 0.9825, 0.2839, 0.6721], ["O", 0.2126, 0.5177, 0.6344], ["O", 0.834, 0.8529, 0.901], ["O", 0.7584, 0.8182, 0.7446], ["O", 0.4163, 0.0002, 0.883], ["Al", 0.1406, 0.1021, 0.9245], ["Al", 0.4602, 0.2335, 0.677], ["O", 0.7208, 0.3233, 0.4886], ["P", 0.556, 0.4892, 0.6005], ["O", 0.4257, 0.5001, 0.6063], ["O", 0.2801, 0.7202, 0.8191], ["Al", 0.9754, 0.0269, 0.6986], ["O", 0.1549, 0.8842, 0.8649], ["O", 0.5133, 0.9517, 0.5041], ["O", 0.962, 0.9068, 0.8316], ["O", 0.3072, 0.3791, 0.9737], ["O", 0.3827, 0.3162, 0.8964], ["O", 0.016, 0.1566, 0.6743], ["Al", 0.1901, 0.9431, 0.69], ["O", 0.9121, 0.6321, 0.9261], ["O", 0.9021, 0.4426, 0.767], ["O", 0.579, 0.1304, 0.8326], ["O", 0.3749, 0.7854, 0.4757], ["O", 0.1486, 0.6318, 0.8831], ["P", 0.1187, 0.5901, 0.6134], ["O", 0.6216, 0.1224, 0.4624], ["O", 0.0763, 0.515, 0.8074], ["O", 0.2511, 0.013, 0.6436], ["O", 0.5234, 0.7945, 0.9424], ["P", 0.7213, 0.345, 0.8625], ["Al", 0.8204, 0.7484, 0.94], ["Al", 0.8655, 0.9985, 0.9101], ["O", 0.024, 0.0316, 0.893], ["O", 0.6042, 0.2619, 0.6949], ["Al", 0.4141, 0.412, 0.9374], ["O", 0.3391, 0.2095, 0.8329], ["O", 0.336, 0.7776, 0.9029], ["O", 0.3266, 0.3285, 0.4688], ["Al", 0.7765, 0.2779, 0.952], ["O", 0.7958, 0.0457, 0.8667], ["O", 0.3322, 0.3198, 0.6682], ["O", 0.7633, 0.9991, 0.7955]]}, "definitions": "The barrier for holes is the channel's valence edge less the insulator's, and that for electrons is the insulator's conduction edge less the channel's. By our own rule, the glass's valence edge passes over one filled level for every 20 anions, which in oxides usually puts it 0.2 to 0.7 eV under the highest, and with nitrogen can put it further. Its conduction edge passes over up to as many empty levels that are spread over fewer than ten atoms.", "notes_on_the_results": {"caveats": ["The channel has next to no gap in this calculation, and any that the real one has would lower the barrier for electrons."]}, "run_times": ["r²SCAN and HSE06 on the channel's crystal in our DFT code (8 atoms): 55 s on 16 vCPUs (Intel Xeon).", "melt, quench and vibrations of the glass with PET-MAD, 6 runs (119 atoms): 1,137 to 1,260 s each on 4 vCPUs (Intel Xeon).", "r²SCAN relaxation of the glass in our DFT code, 6 runs (119 atoms): 108 to 383 s each on 16 vCPUs (AMD EPYC, Intel Xeon).", "levels of the glass in our DFT code, once with HSE06 and twice with dielectric-dependent PBE0, 6 runs (119 atoms): 293 to 445 s each on 16 vCPUs (AMD EPYC).", "melt and quench of the insulator on the channel with PET-MAD, 10 runs (255 atoms): 953 to 1,675 s each on 16 vCPUs (AMD EPYC).", "r²SCAN relaxation of the stack in our DFT code, 10 runs (255 atoms): 288 to 843 s each on 16 vCPUs (AMD EPYC, Intel Xeon)."]}